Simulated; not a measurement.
{"formula": "MgP2O6", "space_group": "C2/c", "property": "Bader charges", "method": {"name": "r²SCAN, with Bader's analysis of the density", "program": "our DFT code", "known_error": "In our tests on over 100 crystals, our DFT code's and VASP's mean charges of an element differed by 0.01 e in the median, and by about 0.3 e at most, in perchlorates, where our DFT code's match a calculation with all the electrons."}, "notes": ["A Bader charge is not an oxidation state: in a salt it's usually smaller, and in an alloy it also counts how the atoms share the space.", "Our own script averages the atoms' charges, and gives any maximum of the density on a bond between two like atoms of a non-metal or metalloid to those atoms.", "The remaining notes are on the crystal's structure and ground state.", "A crystal with this formula and space group has been made, but this one began from another, predicted structure, and needn't have the same arrangement of atoms.", "The gap in r²SCAN is typically 20 to 30% too narrow, by our tests."], "structure": {"cell": {"a": 9.676, "b": 8.828, "c": 4.993, "beta": 107.94}, "sites": [["Mg", "4e", 0, 0.11, 0.25], ["P", "8f", 0.2122, 0.4101, 0.2403], ["O", "8f", 0.1256, 0.0713, 0.6591], ["O", "8f", 0.1483, 0.2564, 0.1985], ["O", "8f", 0.1464, 0.4978, 0.4548]], "relaxed_in": "r²SCAN", "starting_structure": "a calculated one from the Alexandria database"}, "values": {"mean_charges_e": {"Mg": 1.79, "P": 3.9, "O": -1.6}, "mean_basin_volumes_Å3": {"Mg": 4.6, "P": 2.7, "O": 15.1}}, "ground_state": {"method": "r²SCAN", "program": "our DFT code", "energy_above_hull_meV_per_atom": 0, "magnetic_order": "none"}, "run_times": {"this_property": ["Our DFT code, r²SCAN single point with Bader charges (18 atoms, 196 k-points): 18 s on 16 vCPUs (AMD EPYC)."]}}